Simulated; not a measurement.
{"series": "Ions by the loss of F from SnFₙBr, in the gas", "what_changes": "the number of F ligands, n", "about": "These values are gathered from the members' own records, and the series may have further members that aren't given here. A pair of members is compared in the methods that have both. The methods disagree on it if two put it in opposite orders, each by more than any stated margin, and it's otherwise too close to tell if one is within that margin. Signs are counted likewise. A percentage is null where the mean size is within the margin. Agreement between methods doesn't show that they're right.", "quantities": [{"quantity": "the threshold at 0 K of dissociative attachment, with the electron on what is lost, in eV", "methods_and_checks": ["A threshold is the least energy that an electron has to bring for the parts at rest, with no barrier or resonance calculated, and a negative one means that the step gives out energy. Single points in PySCF, in a triple-zeta basis with diffuse functions (quadruple zeta for CCSD(T)), on ωB97X-D3(BJ) structures, with a shared spin–orbit shift and, unless the value is vertical, zero-point energy. A member may never have been made. Each ion has the lowest form that any start reached. Other isomers weren't searched for, and may lie lower. Thresholds of attachment aren't checked against measurements."], "members": [{"member": "e⁻ + SnFBr → SnBr + F⁻", "ωB97M-V": 1.69, "PBE0-D3(BJ)": 1.69, "r²SCAN-D4": 1.78, "B2GP-PLYP-D3(BJ)": 1.66, "CCSD(T)": 1.72}, {"member": "e⁻ + SnF2Br → SnFBr + F⁻", "ωB97M-V": -0.51, "PBE0-D3(BJ)": -0.43, "r²SCAN-D4": -0.28, "B2GP-PLYP-D3(BJ)": -0.63, "CCSD(T)": -0.53}, {"member": "e⁻ + SnF3Br → SnF2Br + F⁻", "ωB97M-V": 1.2, "PBE0-D3(BJ)": 1.16, "r²SCAN-D4": 1.19, "B2GP-PLYP-D3(BJ)": 1.15, "CCSD(T)": 1.34}], "agreement": {"margin": 0.05, "all methods": {"on_each_member's_sign": {"agree": 3, "disagree": 0}, "on_each_pair's_order": {"agree": 3, "disagree": 0}}, "PBE0-D3(BJ) against ωB97M-V": {"on_each_member's_sign": {"agree": 3, "disagree": 0}, "on_each_pair's_order": {"agree": 3, "disagree": 0}, "mean_difference": 0.0133, "mean_absolute_difference_as_percent_of_the_mean_size": 3.5, "mean_absolute_difference_in_changes_between_members_as_percent_of_their_mean_size": 5.5}, "r²SCAN-D4 against ωB97M-V": {"on_each_member's_sign": {"agree": 3, "disagree": 0}, "on_each_pair's_order": {"agree": 3, "disagree": 0}, "mean_difference": 0.103, "mean_absolute_difference_as_percent_of_the_mean_size": 9.7, "mean_absolute_difference_in_changes_between_members_as_percent_of_their_mean_size": 10.9}, "B2GP-PLYP-D3(BJ) against ωB97M-V": {"on_each_member's_sign": {"agree": 3, "disagree": 0}, "on_each_pair's_order": {"agree": 3, "disagree": 0}, "mean_difference": -0.0667, "mean_absolute_difference_as_percent_of_the_mean_size": 5.9, "mean_absolute_difference_in_changes_between_members_as_percent_of_their_mean_size": 4.1}, "CCSD(T) against ωB97M-V": {"on_each_member's_sign": {"agree": 3, "disagree": 0}, "on_each_pair's_order": {"agree": 3, "disagree": 0}, "mean_difference": 0.05, "mean_absolute_difference_as_percent_of_the_mean_size": 5.6, "mean_absolute_difference_in_changes_between_members_as_percent_of_their_mean_size": 7.3}}}, {"quantity": "the threshold at 0 K of dissociative ionisation, in eV", "methods_and_checks": ["A threshold is the least energy that an electron has to bring for the parts at rest, with no barrier or resonance calculated, and a negative one means that the step gives out energy. Single points in PySCF, in a triple-zeta basis with diffuse functions (quadruple zeta for CCSD(T)), on ωB97X-D3(BJ) structures, with a shared spin–orbit shift and, unless the value is vertical, zero-point energy. A member may never have been made. Each ion has the lowest form that any start reached. Other isomers weren't searched for, and may lie lower. The check that follows covers only the members that are marked as within it. On 16 measured thresholds of dissociative ionisation (of halomethanes, three hydrides and three carbonyls), ωB97M-V is off by a mean of 0.25 eV (2.1%), which passes the limit of 3% that was set beforehand, as do its trends."], "members": [{"member": "e⁻ + SnFBr → SnBr⁺ + F + 2 e⁻", "ωB97M-V": 12.12, "PBE0-D3(BJ)": 12.02, "r²SCAN-D4": 12.23, "B2GP-PLYP-D3(BJ)": 12.06, "CCSD(T)": 12.15}, {"member": "e⁻ + SnF2Br → SnFBr⁺ + F + 2 e⁻", "ωB97M-V": 12.92, "PBE0-D3(BJ)": 12.8, "r²SCAN-D4": 12.99, "B2GP-PLYP-D3(BJ)": 12.85, "CCSD(T)": 12.98}, {"member": "e⁻ + SnF3Br → SnF2Br⁺ + F + 2 e⁻", "ωB97M-V": 13.84, "PBE0-D3(BJ)": 13.69, "r²SCAN-D4": 13.86, "B2GP-PLYP-D3(BJ)": 13.8, "CCSD(T)": 13.93}], "agreement": {"margin": 0.05, "all methods": {"on_each_member's_sign": {"agree": 3, "disagree": 0}, "on_each_pair's_order": {"agree": 3, "disagree": 0}}, "PBE0-D3(BJ) against ωB97M-V": {"on_each_member's_sign": {"agree": 3, "disagree": 0}, "on_each_pair's_order": {"agree": 3, "disagree": 0}, "mean_difference": -0.123, "mean_absolute_difference_as_percent_of_the_mean_size": 1.0, "mean_absolute_difference_in_changes_between_members_as_percent_of_their_mean_size": 2.9}, "r²SCAN-D4 against ωB97M-V": {"on_each_member's_sign": {"agree": 3, "disagree": 0}, "on_each_pair's_order": {"agree": 3, "disagree": 0}, "mean_difference": 0.0667, "mean_absolute_difference_as_percent_of_the_mean_size": 0.5, "mean_absolute_difference_in_changes_between_members_as_percent_of_their_mean_size": 5.2}, "B2GP-PLYP-D3(BJ) against ωB97M-V": {"on_each_member's_sign": {"agree": 3, "disagree": 0}, "on_each_pair's_order": {"agree": 3, "disagree": 0}, "mean_difference": -0.0567, "mean_absolute_difference_as_percent_of_the_mean_size": 0.4, "mean_absolute_difference_in_changes_between_members_as_percent_of_their_mean_size": 1.7}, "CCSD(T) against ωB97M-V": {"on_each_member's_sign": {"agree": 3, "disagree": 0}, "on_each_pair's_order": {"agree": 3, "disagree": 0}, "mean_difference": 0.06, "mean_absolute_difference_as_percent_of_the_mean_size": 0.5, "mean_absolute_difference_in_changes_between_members_as_percent_of_their_mean_size": 3.5}}}, {"quantity": "the threshold at 0 K of dissociative attachment, with the electron on what remains, in eV", "methods_and_checks": ["A threshold is the least energy that an electron has to bring for the parts at rest, with no barrier or resonance calculated, and a negative one means that the step gives out energy. Single points in PySCF, in a triple-zeta basis with diffuse functions (quadruple zeta for CCSD(T)), on ωB97X-D3(BJ) structures, with a shared spin–orbit shift and, unless the value is vertical, zero-point energy. A member may never have been made. Each ion has the lowest form that any start reached. Other isomers weren't searched for, and may lie lower. Thresholds of attachment aren't checked against measurements."], "members": [{"member": "e⁻ + SnFBr → SnBr⁻ + F", "ωB97M-V": 3.65, "PBE0-D3(BJ)": 3.47, "r²SCAN-D4": 3.57, "B2GP-PLYP-D3(BJ)": 3.65, "CCSD(T)": 3.62}, {"member": "e⁻ + SnF2Br → SnFBr⁻ + F", "ωB97M-V": 1.4, "PBE0-D3(BJ)": 1.34, "r²SCAN-D4": 1.52, "B2GP-PLYP-D3(BJ)": 1.34, "CCSD(T)": 1.39}, {"member": "e⁻ + SnF3Br → SnF2Br⁻ + F", "ωB97M-V": 0.45, "PBE0-D3(BJ)": 0.41, "r²SCAN-D4": 0.54, "B2GP-PLYP-D3(BJ)": 0.38, "CCSD(T)": 0.55}], "agreement": {"margin": 0.05, "all methods": {"on_each_member's_sign": {"agree": 3, "disagree": 0}, "on_each_pair's_order": {"agree": 3, "disagree": 0}}, "PBE0-D3(BJ) against ωB97M-V": {"on_each_member's_sign": {"agree": 3, "disagree": 0}, "on_each_pair's_order": {"agree": 3, "disagree": 0}, "mean_difference": -0.0933, "mean_absolute_difference_as_percent_of_the_mean_size": 5.1, "mean_absolute_difference_in_changes_between_members_as_percent_of_their_mean_size": 4.4}, "r²SCAN-D4 against ωB97M-V": {"on_each_member's_sign": {"agree": 3, "disagree": 0}, "on_each_pair's_order": {"agree": 3, "disagree": 0}, "mean_difference": 0.0433, "mean_absolute_difference_as_percent_of_the_mean_size": 5.3, "mean_absolute_difference_in_changes_between_members_as_percent_of_their_mean_size": 6.3}, "B2GP-PLYP-D3(BJ) against ωB97M-V": {"on_each_member's_sign": {"agree": 3, "disagree": 0}, "on_each_pair's_order": {"agree": 3, "disagree": 0}, "mean_difference": -0.0433, "mean_absolute_difference_as_percent_of_the_mean_size": 2.4, "mean_absolute_difference_in_changes_between_members_as_percent_of_their_mean_size": 2.2}, "CCSD(T) against ωB97M-V": {"on_each_member's_sign": {"agree": 3, "disagree": 0}, "on_each_pair's_order": {"agree": 3, "disagree": 0}, "mean_difference": 0.02, "mean_absolute_difference_as_percent_of_the_mean_size": 2.5, "mean_absolute_difference_in_changes_between_members_as_percent_of_their_mean_size": 4.1}}}]}